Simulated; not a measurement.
{"material": "amorphous B₀.₆Nb₀.₄O₁.₉ on InGaSb₂", "family": "amorphous insulators on silicon, germanium and other cubic channels", "design": {"channel": "InGaSb2", "host": "B", "guest": "Nb", "share": 0.4, "nitrogen": 0}, "what": "one periodic stack of amorphous B₀.₆Nb₀.₄O₁.₉ and InGaSb₂(001), with two interfaces", "formula": "Ga24In24Nb25B37O130Sb40", "method": "A stack is periodic, with two abrupt interfaces on InGaSb₂(001), and has no native oxide, interlayer, hydrogen or fixed charge. Both of the channel's faces end in Ga and In. The insulator has just enough extra anions to take the electrons of the faces' cut bonds. The channel is an unstrained, ordered cell of eight atoms, and not a random alloy. The insulator was melted and quenched between the faces by the learned potential PET-MAD, with every mass set to 25 u, under restraints that keep the channel whole, its back bonds free of anions, the anions apart and the film unpolarised. Then r²SCAN relaxed it for up to about eight steps at one k-point, with the channel's inner planes held, and lined up the two sides by the potentials at their atoms. The insulator's edges are medians over 6 cells of the glass alone, which PET-MAD quenched and r²SCAN relaxed. They are from PBE0 with 1/ε∞ of exact exchange, in one snapshot of PET-MAD's zero-point and 300 K vibrations. The channel's edges are HSE06's at r²SCAN's lattice, with the valence edge raised as spin–orbit coupling raises r²SCAN's. The code is our DFT code, but for the channel's lattice and spin–orbit shift and the glass's ε∞, which are VASP's.", "check_against_measurements": {"summary": "This method failed its check, against internal photoemission from one group on 12 channels and photoemission from seven groups on silicon. Between channels, a change in the insulator's conduction edge over the channel's valence edge was 0.68 eV off (root mean square), where 0.5 was allowed and predicting no change gives 0.70. A change of insulator was 0.69 eV off for electrons, against 0.64, and 0.87 for holes, against 0.92. Without silica, both were about twice as far off as predicting no change. Against internal photoemission, the conduction edges of insulators other than silica lay 0.5 eV too low on silicon, on average, and 0.5 eV too high on germanium. Barriers for holes were 0.7 eV too high on average, and Al₂O₃'s and HfO₂'s on silicon 0.9 to 2.3 eV too high. Nine of the alloy channels weren't compared, SiGe among them. The channel's gap, which the barrier for electrons subtracts, is unchecked, as are the density, the permittivity and the bonds.", "properties": {}}, "caveats": ["The potential feels no long-range field, and it sets where the ions near the interface end up, and so the interface's dipole. Melting eight pairs again in r²SCAN moved their mean barriers by up to 0.7 eV, and the standard errors leave that out.", "A stack has a gap if r²SCAN gives it over 0.3 eV at its one k-point. The others are averaged in, and the mean is unsound if they are the majority.", "By our own rule, a cell is partly crystallised if its cations' strongest Bragg peak is over half a perfect crystal's. Glassy ones have 0.15 to 0.4 of it, and some lie between.", "The hybrid's gaps of these glasses can miss those of real films by about 2 eV either way. Silica's is 9.9 eV against a measured 8.9 (Afanas'ev and Stesmans, 2000)."], "caution": "Some of these results are doubtful; see the notes after them.", "this_stack": {"electron_barrier_ev": 1.717, "hole_barrier_ev": 4.413, "r2scan_gap_at_one_k_point_ev": 1.01}, "mean_of_all_stacks": {"electron_barrier_ev": 1.807, "hole_barrier_ev": 4.324, "percent_with_a_gap": 90.0}, "partly_crystallised": false, "strongest_bragg_peak_of_the_cations": 0.126, "mean_atom_of_the_channel_faces": {"bonds_to_insulator_anions": 2.188, "bonds_to_insulator_cations": 0.188, "bonds_along_the_face": 0.0, "share_with_under_four_bonds": 0.0}, "largest_force_left_ev_angstrom": 0.091, "quench_ps": 13.8, "structure_from_learned_potential": {"lattice_angstrom": [[12.697, 0.0, 0.0], [0.0, 12.697, 0.0], [0.0, 0.0, 35.939]], "sites_fractional": [["Ga", 0.0167, 0.0004, 0.4352], ["In", 0.2195, 0.2389, 0.4343], ["Ga", 0.9881, 0.4921, 0.4414], ["In", 0.2728, 0.786, 0.443], ["Ga", 0.4589, 0.9903, 0.448], ["In", 0.7943, 0.2944, 0.4497], ["Ga", 0.5293, 0.5172, 0.4297], ["In", 0.7352, 0.7501, 0.4391], ["Sb", 0.1118, 0.3852, 0.3933], ["Sb", 0.3833, 0.1295, 0.3981], ["Sb", 0.1261, 0.8722, 0.3923], ["Sb", 0.3852, 0.6355, 0.398], ["Sb", 0.6305, 0.3614, 0.3972], ["Sb", 0.8805, 0.1287, 0.4014], ["Sb", 0.6032, 0.889, 0.4009], ["Sb", 0.8871, 0.6326, 0.3983], ["Ga", 0.9972, 0.2476, 0.3542], ["In", 0.2557, 0.006, 0.352], ["Ga", 0.0022, 0.7499, 0.3527], ["In", 0.2569, 0.5047, 0.3535], ["Ga", 0.5013, 0.2471, 0.3534], ["In", 0.7501, 0.0019, 0.3559], ["Ga", 0.5045, 0.7538, 0.3539], ["In", 0.754, 0.5035, 0.3543], ["Sb", 0.1164, 0.125, 0.3091], ["Sb", 0.3836, 0.375, 0.3091], ["Sb", 0.1164, 0.625, 0.3091], ["Sb", 0.3836, 0.875, 0.3091], ["Sb", 0.6164, 0.125, 0.3091], ["Sb", 0.8836, 0.375, 0.3091], ["Sb", 0.6164, 0.625, 0.3091], ["Sb", 0.8836, 0.875, 0.3091], ["Ga", 0.0, 0.0, 0.265], ["In", 0.25, 0.25, 0.265], ["Ga", 0.0, 0.5, 0.265], ["In", 0.25, 0.75, 0.265], ["Ga", 0.5, 0.0, 0.265], ["In", 0.75, 0.25, 0.265], ["Ga", 0.5, 0.5, 0.265], ["In", 0.75, 0.75, 0.265], ["Sb", 0.1164, 0.375, 0.2208], ["Sb", 0.3836, 0.125, 0.2208], ["Sb", 0.1164, 0.875, 0.2208], ["Sb", 0.3836, 0.625, 0.2208], ["Sb", 0.6164, 0.375, 0.2208], ["Sb", 0.8836, 0.125, 0.2208], ["Sb", 0.6164, 0.875, 0.2208], ["Sb", 0.8836, 0.625, 0.2208], ["Ga", 0.0, 0.25, 0.1767], ["In", 0.25, 0.0, 0.1767], ["Ga", 0.0, 0.75, 0.1767], ["In", 0.25, 0.5, 0.1767], ["Ga", 0.5, 0.25, 0.1767], ["In", 0.75, 0.0, 0.1767], ["Ga", 0.5, 0.75, 0.1767], ["In", 0.75, 0.5, 0.1767], ["Sb", 0.1164, 0.125, 0.1325], ["Sb", 0.3836, 0.375, 0.1325], ["Sb", 0.1164, 0.625, 0.1325], ["Sb", 0.3836, 0.875, 0.1325], ["Sb", 0.6164, 0.125, 0.1325], ["Sb", 0.8836, 0.375, 0.1325], ["Sb", 0.6164, 0.625, 0.1325], ["Sb", 0.8836, 0.875, 0.1325], ["Ga", 0.0, 0.9993, 0.0906], ["In", 0.2601, 0.2401, 0.0899], ["Ga", 0.9975, 0.505, 0.0885], ["In", 0.2527, 0.7471, 0.0873], ["Ga", 0.5054, 0.9986, 0.087], ["In", 0.7431, 0.2562, 0.0882], ["Ga", 0.5098, 0.4965, 0.0858], ["In", 0.7609, 0.7368, 0.0873], ["Sb", 0.1245, 0.3744, 0.053], ["Sb", 0.3866, 0.1261, 0.0396], ["Sb", 0.0999, 0.8634, 0.0484], ["Sb", 0.3945, 0.6304, 0.043], ["Sb", 0.6041, 0.3572, 0.0409], ["Sb", 0.8794, 0.1193, 0.0482], ["Sb", 0.627, 0.8688, 0.0462], ["Sb", 0.89, 0.6168, 0.0377], ["Ga", 0.9871, 0.2665, 0.0147], ["In", 0.2288, 0.9966, 0.0098], ["Ga", 0.9862, 0.7675, 0.9935], ["In", 0.2616, 0.4868, 0.0069], ["Ga", 0.413, 0.2532, 0.9801], ["In", 0.793, 0.9555, 0.0054], ["Ga", 0.5378, 0.7347, 0.9991], ["In", 0.7601, 0.4638, 0.0002], ["Nb", 0.9903, 0.3191, 0.8097], ["O", 0.6248, 0.6233, 0.9839], ["O", 0.2938, 0.8783, 0.9792], ["O", 0.074, 0.0398, 0.7918], ["O", 0.8452, 0.7044, 0.7662], ["Nb", 0.1077, 0.9597, 0.5528], ["B", 0.6387, 0.9022, 0.7959], ["O", 0.7692, 0.4542, 0.4953], ["O", 0.5624, 0.2082, 0.7582], ["O", 0.9788, 0.7775, 0.708], ["B", 0.1772, 0.1055, 0.4855], ["O", 0.2403, 0.5562, 0.7625], ["O", 0.7853, 0.3035, 0.6927], ["O", 0.7495, 0.2958, 0.7657], ["O", 0.6965, 0.7096, 0.4988], ["B", 0.6459, 0.6018, 0.8224], ["O", 0.1545, 0.4646, 0.6831], ["O", 0.5973, 0.3187, 0.869], ["Nb", 0.8241, 0.002, 0.5772], ["O", 0.3364, 0.0384, 0.5888], ["O", 0.5537, 0.939, 0.9091], ["Nb", 0.7242, 0.0136, 0.9083], ["O", 0.9702, 0.3748, 0.9189], ["Nb", 0.167, 0.1684, 0.9372], ["O", 0.7822, 0.2714, 0.5109], ["O", 0.7875, 0.8896, 0.8886], ["O", 0.4634, 0.4389, 0.921], ["O", 0.9155, 0.989, 0.8206], ["Nb", 0.4652, 0.3159, 0.7404], ["O", 0.4611, 0.6854, 0.7359], ["O", 0.4179, 0.4241, 0.6287], ["O", 0.2412, 0.1892, 0.4883], ["O", 0.6077, 0.0932, 0.8842], ["Nb", 0.0389, 0.3688, 0.6729], ["B", 0.5705, 0.6382, 0.8833], ["O", 0.6749, 0.7055, 0.738], ["O", 0.363, 0.8545, 0.8397], ["O", 0.7301, 0.0271, 0.9576], ["O", 0.312, 0.6279, 0.6716], ["O", 0.9547, 0.17, 0.8152], ["B", 0.8774, 0.0516, 0.7195], ["O", 0.312, 0.5314, 0.946], ["O", 0.8111, 0.1133, 0.8883], ["O", 0.9345, 0.9584, 0.7197], ["Nb", 0.7343, 0.24, 0.8665], ["B", 0.0349, 0.3337, 0.8909], ["O", 0.0079, 0.4448, 0.624], ["B", 0.3121, 0.8295, 0.9478], ["O", 0.2122, 0.9, 0.5833], ["B", 0.2574, 0.5917, 0.7976], ["O", 0.4414, 0.323, 0.5737], ["B", 0.8155, 0.6702, 0.8007], ["O", 0.6653, 0.478, 0.9461], ["Nb", 0.2322, 0.561, 0.7095], ["B", 0.3106, 0.937, 0.5945], ["O", 0.1792, 0.8686, 0.8804], ["O", 0.4084, 0.1982, 0.6298], ["B", 0.7796, 0.3797, 0.5287], ["O", 0.3341, 0.8228, 0.7276], ["O", 0.7844, 0.9092, 0.6184], ["O", 0.3635, 0.4656, 0.7051], ["Nb", 0.6752, 0.759, 0.5519], ["O", 0.7041, 0.1519, 0.8201], ["O", 0.1436, 0.5831, 0.8899], ["B", 0.1897, 0.1884, 0.6939], ["O", 0.378, 0.8809, 0.9198], ["O", 0.9558, 0.9553, 0.5648], ["O", 0.5493, 0.8453, 0.8003], ["B", 0.7221, 0.1848, 0.5243], ["O", 0.6566, 0.5984, 0.4411], ["B", 0.775, 0.7416, 0.74], ["Nb", 0.8182, 0.3995, 0.7344], ["O", 0.5573, 0.5536, 0.6887], ["O", 0.7515, 0.7345, 0.5966], ["O", 0.0674, 0.7239, 0.9535], ["O", 0.8029, 0.3117, 0.6138], ["O", 0.8731, 0.3996, 0.55], ["O", 0.5607, 0.6265, 0.8008], ["O", 0.7278, 0.8916, 0.5474], ["O", 0.5247, 0.245, 0.9476], ["Nb", 0.3728, 0.1842, 0.5788], ["O", 0.1197, 0.0959, 0.4524], ["B", 0.5324, 0.1238, 0.5124], ["Nb", 0.4299, 0.5335, 0.6637], ["Nb", 0.8622, 0.8671, 0.8436], ["O", 0.0687, 0.5565, 0.4753], ["O", 0.8581, 0.7216, 0.8307], ["O", 0.0734, 0.8431, 0.5213], ["O", 0.8291, 0.0893, 0.7511], ["O", 0.4281, 0.039, 0.8724], ["O", 0.4603, 0.7898, 0.6802], ["B", 0.0996, 0.8108, 0.8649], ["B", 0.9077, 0.8562, 0.7152], ["Nb", 0.9372, 0.3479, 0.5939], ["O", 0.2846, 0.2313, 0.9555], ["O", 0.8729, 0.1068, 0.6874], ["O", 0.8264, 0.3227, 0.8463], ["B", 0.1547, 0.6207, 0.8542], ["O", 0.4498, 0.1341, 0.5368], ["O", 0.7276, 0.2854, 0.9193], ["O", 0.6742, 0.1422, 0.6524], ["Nb", 0.4463, 0.7507, 0.8214], ["O", 0.3536, 0.2952, 0.7653], ["O", 0.0326, 0.3778, 0.8569], ["B", 0.4841, 0.8749, 0.93], ["B", 0.4601, 0.9904, 0.6895], ["O", 0.5297, 0.4515, 0.7551], ["O", 0.9682, 0.9181, 0.4734], ["O", 0.4488, 0.2564, 0.6907], ["O", 0.9691, 0.2601, 0.6439], ["O", 0.9, 0.3616, 0.9826], ["B", 0.968, 0.3355, 0.9537], ["O", 0.546, 0.7804, 0.5716], ["O", 0.3394, 0.6599, 0.8049], ["O", 0.2327, 0.2296, 0.5732], ["Nb", 0.5912, 0.3489, 0.9198], ["B", 0.0851, 0.772, 0.7052], ["B", 0.1769, 0.0186, 0.7968], ["Nb", 0.7036, 0.1604, 0.7697], ["O", 0.6496, 0.0645, 0.7121], ["O", 0.1883, 0.0872, 0.707], ["O", 0.4962, 0.7057, 0.8684], ["Nb", 0.5805, 0.5872, 0.741], ["O", 0.1403, 0.8644, 0.6983], ["O", 0.2803, 0.7313, 0.9387], ["O", 0.7423, 0.5926, 0.8055], ["O", 0.6406, 0.5886, 0.8604], ["B", 0.6337, 0.4745, 0.5641], ["O", 0.1272, 0.0736, 0.9729], ["O", 0.2706, 0.226, 0.6725], ["O", 0.2341, 0.0666, 0.9061], ["O", 0.5761, 0.6309, 0.9206], ["B", 0.1003, 0.659, 0.4758], ["Nb", 0.8127, 0.2064, 0.6532], ["O", 0.6524, 0.5758, 0.5484], ["O", 0.7716, 0.1026, 0.5408], ["B", 0.6221, 0.5787, 0.9495], ["O", 0.9118, 0.4101, 0.7758], ["O", 0.0407, 0.2594, 0.9654], ["B", 0.5921, 0.9986, 0.7351], ["O", 0.1354, 0.6783, 0.7093], ["O", 0.168, 0.0299, 0.5126], ["O", 0.1047, 0.0946, 0.5781], ["O", 0.3696, 0.8942, 0.4649], ["B", 0.4734, 0.4008, 0.5962], ["Nb", 0.2461, 0.9491, 0.7174], ["O", 0.9336, 0.3667, 0.4515], ["O", 0.1056, 0.3084, 0.7857], ["O", 0.9424, 0.4315, 0.7024], ["O", 0.1283, 0.5349, 0.9759], ["O", 0.6179, 0.1895, 0.518], ["O", 0.6375, 0.9863, 0.7696], ["B", 0.3761, 0.2258, 0.6648], ["O", 0.0218, 0.7374, 0.4704], ["O", 0.3782, 0.8667, 0.6108], ["O", 0.2025, 0.6857, 0.479], ["B", 0.5224, 0.0277, 0.8873], ["O", 0.1951, 0.5594, 0.8266], ["O", 0.2258, 0.0316, 0.8307], ["O", 0.2356, 0.9748, 0.769], ["B", 0.7273, 0.8197, 0.6201], ["O", 0.0983, 0.2485, 0.898], ["O", 0.3565, 0.9888, 0.6829], ["O", 0.0503, 0.2712, 0.572], ["O", 0.9983, 0.8457, 0.8656], ["O", 0.5572, 0.4667, 0.5901], ["O", 0.4645, 0.6437, 0.6244], ["B", 0.1285, 0.1977, 0.5745], ["O", 0.7283, 0.885, 0.8148], ["O", 0.6355, 0.8155, 0.6397], ["O", 0.5289, 0.0283, 0.6633], ["B", 0.3885, 0.4584, 0.9471], ["B", 0.418, 0.7667, 0.715], ["O", 0.5351, 0.0585, 0.4829], ["O", 0.519, 0.8175, 0.9579], ["O", 0.8039, 0.8249, 0.7183], ["Nb", 0.6611, 0.5527, 0.493], ["Nb", 0.491, 0.7832, 0.6281], ["O", 0.1231, 0.7206, 0.8455], ["O", 0.4973, 0.9629, 0.7249], ["O", 0.3914, 0.3993, 0.9811], ["B", 0.6182, 0.0797, 0.6746], ["O", 0.8816, 0.8502, 0.9783], ["O", 0.5327, 0.4926, 0.4832], ["Nb", 0.171, 0.627, 0.9396], ["O", 0.8508, 0.1059, 0.6104], ["O", 0.7245, 0.5056, 0.7326], ["B", 0.0206, 0.8334, 0.488], ["B", 0.9824, 0.0689, 0.8095], ["O", 0.6846, 0.3899, 0.5507], ["Nb", 0.2892, 0.9688, 0.8715], ["O", 0.1064, 0.2562, 0.699]]}, "structure_after_r2scan": {"lattice_angstrom": [[12.697, 0.0, 0.0], [0.0, 12.697, 0.0], [0.0, 0.0, 35.939]], "sites_fractional": [["Ga", 0.0118, 0.9997, 0.4339], ["In", 0.2167, 0.2359, 0.4358], ["Ga", 0.9845, 0.4879, 0.4423], ["In", 0.273, 0.7866, 0.4451], ["Ga", 0.4559, 0.9945, 0.4486], ["In", 0.7876, 0.2922, 0.4489], ["Ga", 0.5186, 0.5145, 0.4254], ["In", 0.7279, 0.7445, 0.4367], ["Sb", 0.1098, 0.3828, 0.3946], ["Sb", 0.3793, 0.1305, 0.3985], ["Sb", 0.1252, 0.8699, 0.3937], ["Sb", 0.3795, 0.6401, 0.397], ["Sb", 0.6254, 0.3591, 0.3966], ["Sb", 0.8784, 0.1304, 0.4012], ["Sb", 0.5998, 0.8893, 0.401], ["Sb", 0.8854, 0.6313, 0.399], ["Ga", 0.9973, 0.2474, 0.3536], ["In", 0.2531, 0.0033, 0.3525], ["Ga", 0.0011, 0.7493, 0.3528], ["In", 0.2535, 0.5027, 0.3536], ["Ga", 0.4987, 0.2455, 0.3526], ["In", 0.7485, 0.0008, 0.3559], ["Ga", 0.5035, 0.7543, 0.353], ["In", 0.7523, 0.5025, 0.3545], ["Sb", 0.1164, 0.125, 0.3091], ["Sb", 0.3836, 0.375, 0.3091], ["Sb", 0.1164, 0.625, 0.3091], ["Sb", 0.3836, 0.875, 0.3091], ["Sb", 0.6164, 0.125, 0.3091], ["Sb", 0.8836, 0.375, 0.3091], ["Sb", 0.6164, 0.625, 0.3091], ["Sb", 0.8836, 0.875, 0.3091], ["Ga", 0.0, 0.0, 0.265], ["In", 0.25, 0.25, 0.265], ["Ga", 0.0, 0.5, 0.265], ["In", 0.25, 0.75, 0.265], ["Ga", 0.5, 0.0, 0.265], ["In", 0.75, 0.25, 0.265], ["Ga", 0.5, 0.5, 0.265], ["In", 0.75, 0.75, 0.265], ["Sb", 0.1164, 0.375, 0.2208], ["Sb", 0.3836, 0.125, 0.2208], ["Sb", 0.1164, 0.875, 0.2208], ["Sb", 0.3836, 0.625, 0.2208], ["Sb", 0.6164, 0.375, 0.2208], ["Sb", 0.8836, 0.125, 0.2208], ["Sb", 0.6164, 0.875, 0.2208], ["Sb", 0.8836, 0.625, 0.2208], ["Ga", 0.0, 0.25, 0.1767], ["In", 0.25, 0.0, 0.1767], ["Ga", 0.0, 0.75, 0.1767], ["In", 0.25, 0.5, 0.1767], ["Ga", 0.5, 0.25, 0.1767], ["In", 0.75, 0.0, 0.1767], ["Ga", 0.5, 0.75, 0.1767], ["In", 0.75, 0.5, 0.1767], ["Sb", 0.1164, 0.125, 0.1325], ["Sb", 0.3836, 0.375, 0.1325], ["Sb", 0.1164, 0.625, 0.1325], ["Sb", 0.3836, 0.875, 0.1325], ["Sb", 0.6164, 0.125, 0.1325], ["Sb", 0.8836, 0.375, 0.1325], ["Sb", 0.6164, 0.625, 0.1325], ["Sb", 0.8836, 0.875, 0.1325], ["Ga", 0.997, 0.0017, 0.0905], ["In", 0.2572, 0.2423, 0.0898], ["Ga", 0.994, 0.5079, 0.0885], ["In", 0.2493, 0.751, 0.0873], ["Ga", 0.5042, 0.9987, 0.0874], ["In", 0.7395, 0.2593, 0.0878], ["Ga", 0.5054, 0.4996, 0.0858], ["In", 0.7568, 0.7398, 0.0866], ["Sb", 0.1195, 0.3766, 0.0524], ["Sb", 0.3817, 0.1271, 0.0389], ["Sb", 0.093, 0.8638, 0.0474], ["Sb", 0.3883, 0.6326, 0.0421], ["Sb", 0.5963, 0.3588, 0.0401], ["Sb", 0.8764, 0.123, 0.0471], ["Sb", 0.62, 0.8701, 0.0445], ["Sb", 0.885, 0.6188, 0.0361], ["Ga", 0.9812, 0.2723, 0.0141], ["In", 0.22, 0.0009, 0.0103], ["Ga", 0.9745, 0.7734, 0.9924], ["In", 0.2484, 0.495, 0.0067], ["Ga", 0.4021, 0.258, 0.9814], ["In", 0.7837, 0.9633, 0.005], ["Ga", 0.5264, 0.7379, 0.9974], ["In", 0.7505, 0.4685, 0.9993], ["Nb", 0.9634, 0.3155, 0.8067], ["O", 0.6144, 0.6284, 0.9809], ["O", 0.2801, 0.8804, 0.9788], ["O", 0.0485, 0.0285, 0.7908], ["O", 0.8095, 0.7169, 0.7635], ["Nb", 0.0917, 0.9548, 0.5533], ["B", 0.6076, 0.8948, 0.7954], ["O", 0.7435, 0.4428, 0.4938], ["O", 0.5301, 0.1947, 0.7568], ["O", 0.9454, 0.7718, 0.7035], ["B", 0.1654, 0.1047, 0.4869], ["O", 0.2067, 0.5529, 0.7605], ["O", 0.7532, 0.3023, 0.6888], ["O", 0.7164, 0.2864, 0.7609], ["O", 0.6801, 0.7057, 0.4974], ["B", 0.6209, 0.596, 0.8191], ["O", 0.1237, 0.464, 0.6803], ["O", 0.5747, 0.318, 0.8682], ["Nb", 0.8087, 0.9886, 0.5762], ["O", 0.3124, 0.0373, 0.5871], ["O", 0.531, 0.9388, 0.9068], ["Nb", 0.6973, 0.0109, 0.9082], ["O", 0.9572, 0.3763, 0.9171], ["Nb", 0.1554, 0.175, 0.9371], ["O", 0.7489, 0.2612, 0.5095], ["O", 0.7623, 0.8872, 0.8884], ["O", 0.4476, 0.4416, 0.921], ["O", 0.8845, 0.9876, 0.8175], ["Nb", 0.4382, 0.3043, 0.7381], ["O", 0.4296, 0.6744, 0.7315], ["O", 0.3841, 0.4238, 0.6246], ["O", 0.228, 0.1892, 0.4909], ["O", 0.5819, 0.0955, 0.8837], ["Nb", 0.0121, 0.3625, 0.6697], ["B", 0.5498, 0.6321, 0.8807], ["O", 0.6416, 0.6988, 0.7337], ["O", 0.3371, 0.8462, 0.8391], ["O", 0.7075, 0.0259, 0.9571], ["O", 0.283, 0.6273, 0.6702], ["O", 0.932, 0.1663, 0.8102], ["B", 0.8452, 0.0458, 0.7178], ["O", 0.2898, 0.5264, 0.9445], ["O", 0.7839, 0.1093, 0.8872], ["O", 0.8986, 0.9508, 0.7172], ["Nb", 0.7083, 0.237, 0.8653], ["B", 0.0186, 0.3316, 0.889], ["O", 0.9803, 0.4367, 0.6214], ["B", 0.2941, 0.8289, 0.9477], ["O", 0.1963, 0.8921, 0.5832], ["B", 0.2255, 0.5886, 0.7955], ["O", 0.4072, 0.3242, 0.5693], ["B", 0.7865, 0.6762, 0.7978], ["O", 0.6511, 0.4794, 0.9444], ["Nb", 0.2018, 0.5585, 0.7073], ["B", 0.2935, 0.9346, 0.5932], ["O", 0.1519, 0.869, 0.8807], ["O", 0.3928, 0.1965, 0.6259], ["B", 0.7476, 0.3704, 0.5268], ["O", 0.3038, 0.8129, 0.7238], ["O", 0.768, 0.8958, 0.6177], ["O", 0.3304, 0.4619, 0.702], ["Nb", 0.657, 0.7521, 0.5496], ["O", 0.676, 0.1475, 0.8186], ["O", 0.1203, 0.5842, 0.889], ["B", 0.1672, 0.1783, 0.6895], ["O", 0.3559, 0.8798, 0.9181], ["O", 0.9419, 0.9406, 0.568], ["O", 0.5213, 0.8322, 0.7976], ["B", 0.7108, 0.1682, 0.5267], ["O", 0.6476, 0.5939, 0.4389], ["B", 0.7394, 0.7404, 0.7353], ["Nb", 0.7868, 0.3924, 0.7314], ["O", 0.5275, 0.5425, 0.6853], ["O", 0.7322, 0.7242, 0.594], ["O", 0.0495, 0.729, 0.9508], ["O", 0.7722, 0.3009, 0.6108], ["O", 0.8426, 0.3879, 0.5486], ["O", 0.5343, 0.6144, 0.7976], ["O", 0.7102, 0.8863, 0.5469], ["O", 0.5115, 0.249, 0.9476], ["Nb", 0.3473, 0.1827, 0.5755], ["O", 0.1144, 0.0941, 0.4528], ["B", 0.5195, 0.1174, 0.516], ["Nb", 0.3983, 0.5292, 0.661], ["Nb", 0.8342, 0.8682, 0.8429], ["O", 0.065, 0.5572, 0.4753], ["O", 0.8324, 0.7248, 0.8277], ["O", 0.0581, 0.8433, 0.5202], ["O", 0.7985, 0.0815, 0.75], ["O", 0.4046, 0.0351, 0.8695], ["O", 0.4372, 0.7873, 0.678], ["B", 0.072, 0.8129, 0.8646], ["B", 0.8731, 0.8496, 0.7103], ["Nb", 0.9088, 0.3389, 0.5917], ["O", 0.2762, 0.2342, 0.9537], ["O", 0.8435, 0.1051, 0.6867], ["O", 0.7994, 0.3168, 0.8431], ["B", 0.1262, 0.6223, 0.8535], ["O", 0.4244, 0.132, 0.5341], ["O", 0.7109, 0.2874, 0.9171], ["O", 0.6433, 0.1337, 0.6523], ["Nb", 0.4172, 0.7424, 0.8204], ["O", 0.3234, 0.2837, 0.7611], ["O", 0.0079, 0.3694, 0.8539], ["B", 0.4626, 0.8739, 0.9278], ["B", 0.4295, 0.9797, 0.6878], ["O", 0.4979, 0.4419, 0.7516], ["O", 0.9575, 0.917, 0.4713], ["O", 0.4231, 0.2508, 0.688], ["O", 0.9373, 0.2543, 0.6424], ["O", 0.8919, 0.365, 0.9814], ["B", 0.9593, 0.3402, 0.9525], ["O", 0.5286, 0.7735, 0.5706], ["O", 0.3118, 0.6521, 0.8025], ["O", 0.2048, 0.2259, 0.5729], ["Nb", 0.5742, 0.352, 0.9189], ["B", 0.0523, 0.7672, 0.7022], ["B", 0.152, 0.0088, 0.7952], ["Nb", 0.6729, 0.1509, 0.7685], ["O", 0.6196, 0.0521, 0.711], ["O", 0.1609, 0.0796, 0.7047], ["O", 0.471, 0.6952, 0.8662], ["Nb", 0.5497, 0.578, 0.7378], ["O", 0.1077, 0.8598, 0.696], ["O", 0.2633, 0.7298, 0.9397], ["O", 0.7183, 0.5946, 0.8023], ["O", 0.6174, 0.582, 0.8571], ["B", 0.6037, 0.4714, 0.5609], ["O", 0.1184, 0.0817, 0.9734], ["O", 0.2497, 0.2073, 0.6673], ["O", 0.2163, 0.0668, 0.9048], ["O", 0.5617, 0.6309, 0.9179], ["B", 0.0946, 0.66, 0.4756], ["Nb", 0.7809, 0.1987, 0.6505], ["O", 0.6293, 0.5713, 0.5457], ["O", 0.7796, 0.0915, 0.5367], ["B", 0.6085, 0.5803, 0.9473], ["O", 0.8776, 0.402, 0.7732], ["O", 0.0357, 0.2679, 0.9645], ["B", 0.5591, 0.9902, 0.7344], ["O", 0.103, 0.6746, 0.707], ["O", 0.1529, 0.0297, 0.5143], ["O", 0.0812, 0.0873, 0.58], ["O", 0.3706, 0.8957, 0.4666], ["B", 0.4395, 0.4019, 0.5919], ["Nb", 0.2166, 0.9405, 0.7153], ["O", 0.923, 0.3682, 0.4558], ["O", 0.0764, 0.3149, 0.7812], ["O", 0.9161, 0.4191, 0.7008], ["O", 0.1104, 0.5451, 0.9775], ["O", 0.6063, 0.1585, 0.534], ["O", 0.6049, 0.9785, 0.7688], ["B", 0.3548, 0.2174, 0.6607], ["O", 0.0148, 0.7368, 0.4689], ["O", 0.3661, 0.868, 0.6085], ["O", 0.1955, 0.6901, 0.4805], ["B", 0.4985, 0.028, 0.8851], ["O", 0.1615, 0.5616, 0.8245], ["O", 0.2021, 0.0235, 0.8287], ["O", 0.2099, 0.9662, 0.7669], ["B", 0.7092, 0.8075, 0.6186], ["O", 0.0863, 0.2503, 0.8964], ["O", 0.3262, 0.9807, 0.6805], ["O", 0.0208, 0.2608, 0.5706], ["O", 0.9707, 0.8495, 0.8643], ["O", 0.5232, 0.4674, 0.5856], ["O", 0.4355, 0.6405, 0.6228], ["B", 0.1022, 0.1904, 0.5745], ["O", 0.695, 0.8836, 0.8159], ["O", 0.6181, 0.8004, 0.6387], ["O", 0.5008, 0.015, 0.6619], ["B", 0.3707, 0.4588, 0.9467], ["B", 0.3895, 0.7588, 0.7111], ["O", 0.5312, 0.0679, 0.4831], ["O", 0.4989, 0.8177, 0.9557], ["O", 0.7689, 0.8173, 0.7109], ["Nb", 0.6414, 0.5489, 0.4902], ["Nb", 0.4729, 0.7775, 0.6258], ["O", 0.0941, 0.7225, 0.8454], ["O", 0.4632, 0.9576, 0.7242], ["O", 0.3768, 0.4032, 0.9812], ["B", 0.5884, 0.0683, 0.6737], ["O", 0.8732, 0.8601, 0.9773], ["O", 0.5131, 0.4937, 0.4795], ["Nb", 0.1509, 0.6295, 0.9389], ["O", 0.8198, 0.0957, 0.6099], ["O", 0.6936, 0.5004, 0.731], ["B", 0.0095, 0.8329, 0.4861], ["B", 0.956, 0.0632, 0.8064], ["O", 0.6539, 0.3846, 0.5491], ["Nb", 0.2645, 0.9669, 0.8712], ["O", 0.0875, 0.2506, 0.6934]]}, "definitions": "The barrier for holes is the channel's valence edge less the insulator's, and that for electrons is the insulator's conduction edge less the channel's. By our own rule, the glass's valence edge passes over one filled level for every 20 anions, which in oxides usually puts it 0.2 to 0.7 eV under the highest, and with nitrogen can put it further. Its conduction edge passes over up to as many empty levels that are spread over fewer than ten atoms.", "notes_on_the_results": {"caveats": ["The channel has next to no gap in this calculation, and any that the real one has would lower the barrier for electrons."]}, "run_times": ["r²SCAN and HSE06 on the channel's crystal in our DFT code (8 atoms): 296 s on 16 vCPUs (Intel Xeon).", "melt, quench and vibrations of the glass with PET-MAD, 6 runs (116 atoms): 2,376 to 4,167 s each on 4 vCPUs (AMD EPYC).", "r²SCAN relaxation of the glass in our DFT code, 6 runs (116 atoms): 283 to 1,138 s each on 16 vCPUs (AMD EPYC, Intel Xeon).", "levels of the glass in our DFT code, once with HSE06 and twice with dielectric-dependent PBE0, 6 runs (116 atoms): 295 to 1,042 s each on 16 vCPUs (AMD EPYC, Intel Xeon).", "melt and quench of the insulator on the channel with PET-MAD, 10 runs (280 atoms): 1,260 to 12,471 s each on 16 vCPUs (AMD EPYC).", "r²SCAN relaxation of the stack in our DFT code, 10 runs (280 atoms): 520 to 901 s each on 16 vCPUs (AMD EPYC, Intel Xeon)."]}